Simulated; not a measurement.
{"formula": "CaCl2·4H2O", "space_group": "P2_1/c", "property": "electric field gradients and quadrupole couplings", "method": {"name": "r²SCAN+rVV10", "program": "dft", "known_error": "In our tests on 74 crystals, 83 quadrupole couplings of various elements lay typically 10% from the measured ones, and within 25% four times in five, though small ones can be far off."}, "notes": ["The gradients are for atoms at rest. Vzz is the tensor's principal value of largest size. A coupling is the size of eQVzz/h, for the isotope's tabulated quadrupole moment Q (Stone, IAEA, INDC(NDS)-0833, 2021). A site's number counts its element's sites in the structure's order.", "Our tests had no ²H. Where water or a CH₃, NH₃ or NH₄ group turns, a measured coupling is an average, and can be far smaller.", "The remaining notes are on the crystal's structure and ground state.", "Another structure of this formula may hold other molecules, as an isomer does, and then isn't a form of the same compound.", "In a crystal of molecules, the gap in r²SCAN+rVV10 was typically 35 to 45% narrower than by G₀W₀ in our tests."], "caution": "The crystal's structure or ground state is in some doubt; see the notes after the results.", "values": {"sites": {"Ca": {"Vzz_1e21_V_per_m2": 2.88, "asymmetry": 0.46, "isotope": "43Ca", "quadrupole_coupling_size_MHz": 2.84, "highest_NQR_line_MHz": 0.595}, "O1": {"Vzz_1e21_V_per_m2": -14.7, "asymmetry": 0.74, "isotope": "17O", "quadrupole_coupling_size_MHz": 9.09, "highest_NQR_line_MHz": 2.51}, "O2": {"Vzz_1e21_V_per_m2": -14.4, "asymmetry": 0.76, "isotope": "17O", "quadrupole_coupling_size_MHz": 8.9, "highest_NQR_line_MHz": 2.45}, "H1": {"Vzz_1e21_V_per_m2": 3.78, "asymmetry": 0.13, "isotope": "2H", "quadrupole_coupling_size_MHz": 0.261, "highest_NQR_line_MHz": 0.204}, "H2": {"Vzz_1e21_V_per_m2": 3.77, "asymmetry": 0.13, "isotope": "2H", "quadrupole_coupling_size_MHz": 0.261, "highest_NQR_line_MHz": 0.204}, "H3": {"Vzz_1e21_V_per_m2": 3.78, "asymmetry": 0.13, "isotope": "2H", "quadrupole_coupling_size_MHz": 0.261, "highest_NQR_line_MHz": 0.204}, "H4": {"Vzz_1e21_V_per_m2": 3.8, "asymmetry": 0.13, "isotope": "2H", "quadrupole_coupling_size_MHz": 0.263, "highest_NQR_line_MHz": 0.206}, "Cl": {"Vzz_1e21_V_per_m2": -1.83, "asymmetry": 0.54, "Vzz_axis": "at 90° to the line to its nearest atom, an H", "isotope": "35Cl", "quadrupole_coupling_size_MHz": 3.62, "highest_NQR_line_MHz": 1.9}}}, "structure": {"cell": {"a": 6.109, "b": 7.245, "c": 8.765, "beta": 110.63}, "sites": [["Ca", "2a", 0, 0, 0], ["O", "4e", -0.0027, -0.0017, 0.7337], ["O", "4e", 0.2844, 0.2292, 0.0725], ["H", "4e", 0.1092, 0.564, 0.8602], ["H", "4e", 0.1082, 0.5623, 0.1929], ["H", "4e", 0.3902, 0.2385, 0.1854], ["H", "4e", 0.3844, 0.2547, 0.0096], ["Cl", "4e", 0.3244, 0.7219, 0.0802]], "relaxed_in": "r²SCAN+rVV10", "starting_structure": "a calculated one from the Materials Project"}, "ground_state": {"method": "r²SCAN+rVV10", "program": "dft", "energy_above_hull_meV_per_atom": 19, "magnetic_order": "none"}, "notes_on_the_results": {"notes": ["By Löwdin's projections, Cl's p orbital along the axis of Vzz holds 1.89 electrons, and the two across it 1.85 each on average. These counts move charge from anions to cations, so they compare only between sites with like neighbours, and to about 0.03 electron. In our tests an imbalance of under 0.2 electron followed the gradient poorly.", "The remaining notes are on the crystal's structure and ground state.", "The crystal lies 19 meV per atom above another structure of this formula, one from the Materials Project in space group P-1."]}, "run_times": {"this_property": ["r²SCAN+rVV10 single point with electric field gradients (30 atoms, 120 k-points): 12 s on 16 vCPUs (AMD EPYC).", "r²SCAN+rVV10 single point (30 atoms, 120 k-points): 13 s on 16 vCPUs (AMD EPYC).", "Together these used 6.7 vCPU-minutes."]}}